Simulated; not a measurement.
{"formula": "SmH2I", "space_group": "R-3m", "property": "electric field gradients and quadrupole couplings", "method": {"name": "r²SCAN+rVV10", "program": "our DFT code", "known_error": "In our tests on 74 crystals, 83 quadrupole couplings of various elements lay typically 10% from the measured ones, and within 25% four times in five, though small ones can be far off."}, "notes": ["The gradients are for atoms at rest. Vzz is the tensor's principal value of largest size. A coupling is the size of eQVzz/h, for the isotope's tabulated quadrupole moment Q (Stone, IAEA, INDC(NDS)-0833, 2021). A site's number counts its element's sites in the structure's order.", "Spin–orbit coupling is left out, which can move the gradients at and beside I. In our tests it moved some heavy elements' by next to nothing, and Bi's in Bi₂Se₃ by over half.", "Our tests had no ²H.", "Any hyperfine field from the 4f moments of Sm is left out.", "The remaining notes are on the crystal's structure and ground state.", "Sm is calculated as trivalent, with its 4f electrons held in the core, so their moment and levels are left out. Its PAW file is pslibrary's, regenerated with an added f projector that was set by agreement with VASP.", "Sm's empty 4f level may really lie below the conduction band, and narrow the gap.", "The gap in r²SCAN+rVV10 is typically 20 to 30% too narrow, by our tests.", "The ground state's values with spin–orbit coupling are our DFT code's without it, plus the changes that VASP finds in r²SCAN, since our DFT code can't add it with our PAW files that hold 4f electrons in the core."], "structure": {"cell": {"a": 3.932, "c": 33.446}, "sites": [["Sm", "6c", 0, 0, 0.118], ["H", "6c", 0, 0, 0.1865], ["H", "6c", 0, 0, 0.4562], ["I", "6c", 0, 0, 0.2808]], "relaxed_in": "r²SCAN+rVV10", "starting_structure": "a guess, made by putting other elements into another crystal's structure, and relaxing or resizing it with learned potentials"}, "values": {"sites": {"Sm": {"Vzz_1e21_V_per_m2": null}, "H1": {"Vzz_1e21_V_per_m2": 0.175, "asymmetry": 0.0, "isotope": "2H", "quadrupole_coupling_size_MHz": 0.012, "highest_NQR_line_MHz": 0.009}, "H2": {"Vzz_1e21_V_per_m2": -0.44, "asymmetry": 0.0, "isotope": "2H", "quadrupole_coupling_size_MHz": 0.031, "highest_NQR_line_MHz": 0.023}, "I": {"Vzz_1e21_V_per_m2": 9.14, "asymmetry": 0.0, "Vzz_axis": "along c (towards a neighbouring H)", "isotope": "127I", "quadrupole_coupling_size_MHz": 152, "highest_NQR_line_MHz": 45.6}}}, "ground_state": {"method": "r²SCAN+rVV10", "program": "our DFT code", "energy_above_hull_meV_per_atom": 0, "magnetic_order_without_4f_moments": "none"}, "notes_on_the_results": {"notes": ["In 10²¹ V/m², Vzz comes out as +3.79 (asymmetry 0.00) at Sm. That isn't given as a value, since the 4f electrons are frozen as a round shell, which leaves out their own gradient.", "By Löwdin's projections, I's p orbital along the axis of Vzz holds 1.71 electrons, and the two across it 1.75 each on average. These counts move charge from anions to cations, so they compare only between sites with like neighbours, and to about 0.03 electron. In our tests an imbalance of under 0.2 electron followed the gradient poorly."]}, "run_times": {"this_property": ["Our DFT code, r²SCAN+rVV10 single point with electric field gradients (8 atoms, 338 k-points): 19 s on 4 vCPUs (Intel Xeon).", "Our DFT code, r²SCAN+rVV10 single point (8 atoms, 338 k-points): 20 s on 4 vCPUs (Intel Xeon).", "Together these used 2.6 vCPU-minutes."]}}